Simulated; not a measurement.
{"formula": "CsRbTc2O8", "space_group": "R-3m", "property": "spin–orbit splittings at the band edges", "method": {"name": "r²SCAN with spin–orbit coupling", "program": "dft", "known_error": "In our tests on 11 semiconductors with no atom heavier than tellurium, r²SCAN's split-off energies were typically 5% under the measured ones (in Carrier and Wei, arXiv:cond-mat/0403409), while its gaps are usually too narrow, and its spin splittings have had only one test against measurement (Sakano et al., arXiv:1205.3005)."}, "notes": ["The bands, and so the gap, were made self-consistent with spin–orbit coupling, with no atom moved.", "The crystal has an inversion, which with time reversal keeps every level twofold, so no band's spins are split.", "Coordinates of k are in the reciprocal axes of the conventional cell.", "The remaining notes are on the crystal's structure and ground state.", "The gap in r²SCAN is typically 20 to 30% too narrow, by our tests."], "values": {"r²SCAN_gap_without_the_coupling_eV": 4.03, "r²SCAN_gap_with_the_coupling_eV": 4.03, "valence_top_at": "near k = (0.48, 0.01, 0.5)", "conduction_bottom_at": "zone-boundary point k = (0, 0.5, 1)", "valence_spin_splitting_meV": 0, "valence_spin_splitting_coefficient_α_eV_Å": 0, "conduction_spin_splitting_meV": 0, "conduction_spin_splitting_coefficient_α_eV_Å": 0}, "structure": {"cell": {"a": 6.15, "c": 21.736}, "sites": [["Cs", "3a", 0, 0, 0], ["Rb", "3b", 0, 0, 0.5], ["Tc", "6c", 0, 0, 0.2362], ["O", "6c", 0, 0, 0.1569], ["O", "18h", 0.1514, 0.8486, 0.2626]], "relaxed_in": "r²SCAN", "starting_structure": "a calculated one from the Alexandria database"}, "ground_state": {"method": "r²SCAN", "program": "dft", "energy_above_hull_meV_per_atom": 19, "magnetic_order": "none"}, "notes_on_the_results": {"notes": ["Without the coupling, neither edge is a threefold level that lies clear of the other bands, so no split-off energy is given.", "The remaining notes are on the crystal's structure and ground state.", "The crystal's relaxation began in space group C2/m with 12 atoms in the primitive cell, and ended within 0.03 Å of the higher symmetry of space group R-3m."]}, "run_times": {"this_property": ["r²SCAN+SOC single point with band energies (12 atoms, 45 k-points, with a search for the band edges over many further k-points): 19 s on 16 vCPUs (Intel Xeon)."]}}